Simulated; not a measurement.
{"formula": "Rb2LiFeCl6", "space_group": "Fm-3m", "property": "magnetic ground state among collinear orders", "method": {"name": "r²SCAN+U (U = 2.5 eV on Fe)", "program": "dft", "known_error": "On oxides and halides with a U in our tests, it told rightly whether a magnet has a net moment or is an antiferromagnet in 158 of 184, missed measured ordered moments by 0.3 μB on average, and gave an order to 10 of 11 that really have none. Its competing phases and elements may have used any of our builds. Put on one zero, their energies agreed within 0.13 meV per atom in nine of ten, but about one magnetic run in fifty ended in another state."}, "notes": ["The moments are spins alone, and a site's is that within a sphere whose radius is about 0.4 of its atom's shortest bond.", "In our tests on five chlorides and bromides, the gap in r²SCAN with a U was up to 1.5 eV too narrow."], "caution": "Some of these results are doubtful; see the notes after them.", "values": {"magnetic_order": "antiferromagnetic", "kind_of_order_is_decided_in_this_method": true, "net_moment_μB_per_formula_unit": 0.0, "site_moments_μB": {"Fe": [4.08, -4.08], "Cl": [0.09, -0.09]}, "list_of_orders": [{"order": "the ground state's order (spins opposed in 2/3 of the Fe–Fe pairs at 7.04 Å)", "energy_meV_per_magnetic_atom": -9.2}, {"order": "spins opposed in half of the Fe–Fe pairs at 7.04 Å", "energy_meV_per_magnetic_atom": -7.0}, {"order": "parallel spins", "energy_meV_per_magnetic_atom": 0}, {"order": "no moments", "energy_meV_per_magnetic_atom": 3158}]}, "structure": {"cell": {"a": 9.951}, "sites": [["Rb", "8c", 0.25, 0.25, 0.25], ["Li", "4a", 0, 0, 0], ["Fe", "4b", 0.5, 0.5, 0.5], ["Cl", "24e", 0.2589, 0, 0]], "relaxed_in": "r²SCAN+U (U = 2.5 eV on Fe)", "starting_structure": "a calculated one from the Open Quantum Materials Database"}, "ground_state": {"method": "r²SCAN+U", "program": "dft", "energy_above_hull_meV_per_atom": 0}, "notes_on_the_results": {"notes": ["By their coarse meshes of k-points, the list's energies can be several meV off.", "Spins are opposed in 2/3 of the Fe–Fe pairs at 7.04 Å and in none at 9.95 Å. The spins form alternating (100) layers, 5.0 Å apart. With its spins parallel, the net moment is 5.00 μB per formula unit, which counts the spin outside the spheres too.", "This is the lowest state found from four collinear starts. The list's distances and energies, per Fe, are from rougher runs with fewer k-points, on the structure relaxed from parallel spins. With the full k-points, and relaxed only where that promised a gain, this state lies 9.2 meV per Fe below parallel spins. Relaxing this order promised next to no gain, so its structure is the one to which the parallel start relaxed. In the list, the state at +3158 is a metal."]}}